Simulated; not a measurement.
{"fragment": "cyclo[CH2CH2CH2CH2CH]", "formula": "C5H9", "face": "tetragonal MoSi₂(112)", "about": "Part of a network of reactions for the thermal atomic layer deposition of MoSi2 on itself. The slab was cut from the crystal at rev-vdW-DF2's lattice (a = 3.215, c = 7.867 Å), and is 8.3 Å thick, with its lowest 57% of atoms held and Si outermost. In rev-vdW-DF2 it had the lowest surface energy of 19 endings of 9 low-index faces that aren't polar, each in its smallest cell, at chemical potentials midway between those of the film's equilibria with its two neighbouring solids. In rev-vdW-DF2's tests of this slab with Cl, CO and an adatom, a finer k-mesh than the energies' moved an energy of adsorption by up to 0.02 eV (1.8%), a wider cell (where the site was the same) by 0.03 eV (2.3%), and more held layers by 0.09 eV (7.4%), where the percentages are of those energies' mean size. Its outer atoms shift off their symmetric places, in patterns that lie within 0.02 eV a cell of one another. The film is taken to be this form of the crystal, though it may grow in another, or be amorphous.", "method": "Plane-wave PAW DFT. rev-vdW-DF2 made the structures and vibrations, from starts that learned potentials proposed, and r²SCAN+rVV10, optB88-vdW and RPBE are single points on those structures. optB88-vdW is close kin to rev-vdW-DF2, so their agreement shows little, and RPBE has no dispersion, so it binds large fragments too weakly. A star marks what is adsorbed. Each fragment is alone in its cell on a clean face, where a film that grows is crowded and rough. Energies are electronic, with no zero-point energy unless they say so. The slab is Mo24Si60, with its lowest 48 atoms held, in a cell of 1.24 nm² by 25 Å, with a dipole correction. Its k-mesh is 2×2 shifted for structures and 3×3 for energies, which are extrapolated from a Gaussian smearing of 0.2 eV. Each energy had a search for lower electronic states. rev-vdW-DF2's also tested for a magnet, and the other methods have spin only where it found one. Free molecules and solids were relaxed in rev-vdW-DF2 too, in cells and meshes of their own, and each method has one cutoff for them and the slab. Atoms count as bonded within 1.22 times the sum of their covalent radii plus 0.1 Å, and hollows of different stacking aren't told apart. Wavenumbers are with the slab held still, so by the reduced mass the stretch of a bond to one of its atoms is too low, by up to about half where that atom is much the lighter.", "search": "The learned potential PET-MAD relaxed 112 starts, which were made by docking it at random sites. It then tried 96 changes to the lowest. Another learned potential relaxed 144 more starts. DFT relaxed 5 of the proposed structures.", "known_errors": ["Against 9 binding energies of H, O and small molecules on Ru, Rh and Ir, derived from measurements, the mean absolute error was 0.33 eV (29% of the mean size) in rev-vdW-DF2, 0.49 (43%) in r²SCAN+rVV10, 0.33 (29%) in optB88-vdW and 0.29 (25%) in RPBE. In rev-vdW-DF2, all of them were too strong. RPBE's error is mostly that of NH₃ and two alkanes, which it binds too weakly or not at all. In rev-vdW-DF2, 7 differences between them of over 0.2 eV (0.61 on average) were 25% off, and 100% had the right sign. So rev-vdW-DF2 missed our pass mark (0.2 eV and 25%, with differences under 50% off and 85% right in sign). Trends between faces are barely tested. No measured case had a halogen, a precursor or a large ligand, or was on Mo or a compound.", "A random 75 early fragments were searched again, about three times as hard and from another seed. In rev-vdW-DF2 that found a state over 0.1 eV lower (3% of a mean formation energy) in 6 of them, by at most 0.8 eV. The larger ones among them had had about 50 to 65 starts on PET-MAD, where later ones have 112."], "formation_energy_eV": {"reaction": "5 CH4(g) → cyclo[CH2CH2CH2CH2CH]* + 5.5 H2(g)", "rev-vdW-DF2": 2.74, "r²SCAN+rVV10": 3.15, "optB88-vdW": 2.69, "RPBE": 4.14, "range": "1.45 eV, 46% of their mean size (0.46 eV without RPBE)", "signs": "agree"}, "in_rev-vdW-DF2": {"bonded": "C to 1 Si", "bonds_to_the_slab_Å": {"C1–Si(s)": [1.91]}, "own_bonds_Å": {"C1–C3": 1.55, "C3–C6": 1.53, "C6–C9": 1.53, "C1–C12": 1.56, "C9–C12": 1.54}, "bader_charge_e": -0.62, "bader_charges_e": {"C1": -0.64, "C3": 0.03, "C6": 0.04, "C9": 0.04, "C12": 0.03}, "work_function_eV": {"clean": 4.58, "with_it": 4.33}, "largest_move_of_a_slab_atom_Å": 0.15, "poses_and_their_eV_above_it_on_the_structures_mesh": [["C to 1 Si", 0.0], ["C to 1 Si", 0.02]], "structure_Å": "C1 0.00 0.00 2.06; H2 -0.78 -0.70 2.41; C3 1.38 -0.41 2.64; H4 1.43 -1.48 2.88; H5 2.19 -0.20 1.92; C6 1.57 0.50 3.87; H7 2.62 0.58 4.19; H8 0.98 0.12 4.72; C9 0.99 1.84 3.39; H10 1.70 2.32 2.70; H11 0.78 2.55 4.20; C12 -0.28 1.44 2.61; H13 -1.16 1.42 3.27; H14 -0.51 2.16 1.81; Si(s) -0.02 -0.09 0.15"}, "run_times": ["a search for a fragment's poses with the learned potential PET-MAD (98 atoms): 679 s on 16 vCPUs (AMD EPYC).", "relaxations with a learned potential, and not DFT (98 atoms): 14 s on one shared H100.", "rev-vdW-DF2 relaxation of a slab, 6 runs (84 to 98 atoms): 23 to 719 s each on 16 vCPUs (AMD EPYC, Intel Xeon).", "rev-vdW-DF2 single point on a slab, with a search for lower electronic states, 3 runs (84 to 98 atoms): 16 to 263 s each on 16 vCPUs (AMD EPYC).", "r²SCAN+rVV10 single point on a slab, with a search for lower electronic states, 2 runs (84 to 98 atoms): 92 to 130 s each on 16 vCPUs (AMD EPYC).", "optB88-vdW single point on a slab, with a search for lower electronic states, 2 runs (84 to 98 atoms): 29 to 36 s each on 16 vCPUs (AMD EPYC).", "RPBE single point on a slab, with a search for lower electronic states, 2 runs (84 to 98 atoms): 38 to 41 s each on 16 vCPUs (AMD EPYC).", "rev-vdW-DF2 force constants of an adsorbate by finite differences in the DFT code, 3 runs (98 atoms): 292 to 623 s each on 16 vCPUs (AMD EPYC)."]}